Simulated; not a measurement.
{"formula": "Y2CuGe4O12", "space_group": "P-1", "property": "magnetic ordering temperature, exchange couplings and magnons", "method": {"name": "r²SCAN+U (U = 3 eV on Cu) fit to collinear orders' energies, with a classical Monte Carlo", "program": "The DFT code and UppASD 6.0.2", "known_error": "Our tests had too few crystals with such spins to give its error."}, "notes": ["These values belong to the calculated collinear order, which may well not be the real one, and another order would have others.", "The couplings are from the energies of collinear orders, with the relaxed crystal held. 14 runs were made, in cells of up to 38 atoms. The k-meshes have 24 to 36 points.", "Without a U, this fit gave KCuF₃ five times its measured temperature, so with spins on Cu its temperatures may be far too high.", "The model leaves out anisotropy, which can hold a collinear order against a small gain.", "The Curie–Weiss temperature is much rougher than an ordering temperature, and can have the wrong sign where couplings compete.", "A coupling's neighbours are the number of such pairs that an atom of its first site has, on average.", "With the same couplings, quantum spins S would have mean-field and Curie–Weiss temperatures (S + 1)/S times as large as these classical ones.", "With a U the couplings and magnons may still be too strong. Classical spins order too low, which can hide that in the temperature.", "The remaining notes are on the crystal's structure and ground state.", "In our tests on ten oxides and oxychlorides of divalent Cu, the gap in r²SCAN with a U missed measured ones by 0.4 eV on average, and was from 1.0 too narrow to 0.4 too wide.", "r²SCAN+U can choose the wrong magnetic order, or give one to a crystal that really has none."], "caution": "Some of these results are doubtful; see the notes after them.", "values": {"curie_temperature_K": null, "mean_field_temperature_K": null, "curie_weiss_temperature_K": -0.75, "model_keeps_the_order": false, "magnon_bandwidth_meV": null, "mean_spins_with_what_they_induce_μB": {"Cu": 1.0}, "chief_couplings": [{"pair": "Cu–Cu", "distance_Å": 4.92, "neighbours": 2, "J_meV": 0.0}, {"pair": "Cu–Cu", "distance_Å": 7.2, "neighbours": 2, "J_meV": 0.0}, {"pair": "Cu–Cu", "distance_Å": 7.79, "neighbours": 2, "J_meV": -0.05}, {"pair": "Cu–Cu", "distance_Å": 7.93, "neighbours": 2, "J_meV": 0.0}, {"pair": "Cu–Cu", "distance_Å": 8.31, "neighbours": 2, "J_meV": -0.01}, {"pair": "Cu–Cu", "distance_Å": 9.04, "neighbours": 2, "J_meV": 0.0}, {"pair": "Cu–Cu", "distance_Å": 9.12, "neighbours": 2, "J_meV": -0.02}]}, "structure": {"cell": {"a": 4.921, "b": 7.202, "c": 7.935, "alpha": 66.35, "beta": 87.09, "gamma": 77.44}, "sites": [["Y", "2i", 0.046, 0.7692, 0.4526], ["Cu", "1a", 0, 0, 0], ["Ge", "2i", 0.4203, 0.382, 0.7951], ["Ge", "2i", 0.4598, 0.1668, 0.2218], ["O", "2i", 0.2176, 0.4234, 0.6066], ["O", "2i", 0.2274, 0.0656, 0.3881], ["O", "2i", 0.2532, 0.7739, 0.1924], ["O", "2i", 0.2482, 0.0069, 0.7975], ["O", "2i", 0.2651, 0.3012, 0.0098], ["O", "2i", 0.4158, 0.6542, 0.7163]], "relaxed_in": "r²SCAN+U (U = 3 eV on Cu)", "starting_structure": "a calculated one from the Open Quantum Materials Database"}, "ground_state": {"method": "r²SCAN+U", "program": "dft", "energy_above_hull_meV_per_atom": 19, "magnetic_order": "ferromagnetic", "kind_of_order_is_decided_in_this_method": false}, "notes_on_the_results": {"notes": ["They are fitted to E = −Σ J e·e over pairs of unit vectors, so a positive J favours parallel spins. There are 7 couplings, out to 9.1 Å, which take in those of longer bonds. They have as many terms as there are energies, so nothing tests the fit. One of the orders lies 0.16 meV per spin below the calculated order.", "All of one atom's couplings add up to: Cu −0.19 meV.", "Cooled in UppASD, the model ends in another collinear order, 0.16 meV per spin below this order. In that state the Cu–Cu pairs at 7.79 Å that are parallel in this order have a mean cosine of −1.00, and the Cu–Cu pairs at 9.12 Å that are parallel in this order have a mean cosine of −1.00.", "In a classical Monte Carlo (UppASD) the cooled state orders at 0.20 K, against 0.50 K in mean field. Since that state isn't the collinear order that was calculated, neither of its temperatures is given as a value. In one direction the order has next to no stiffness, so the Monte Carlo's figure depends much on the shape of the sample that was simulated, and isn't given as a value.", "The remaining notes are on the crystal's structure and ground state.", "The magnetic order is undecided, since the lowest states are too close to rank with confidence.", "The gap depends on the order: in r²SCAN+U and on the same k-points, another state, with opposed spins and no net moment, has a gap that is 0.10 eV wider."]}, "run_times": {"this_property": ["r²SCAN+U single point, 14 runs (38 atoms, spin-polarised): from 19 s (24 k-points) to 34 s (36 k-points) on 16 vCPUs (AMD EPYC), summing to 5.8 min.", "UppASD, classical Heisenberg Monte Carlo temperature scan with the model's ground state (1 spin and 7 couplings per cell, supercells of some thousands of spins): 20 s on 16 vCPUs (Intel Xeon).", "Together these used 98 vCPU-minutes."]}}